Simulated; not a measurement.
{"formula": "Li3CuP3", "space_group": "C2/m", "property": "optical response and colour of a metal", "method": {"name": "r²SCAN", "program": "dft", "known_error": "In our tests on 21 metals, its reflectance near 633 nm missed the measured one by 4 percentage points in the median, but by 19 to 28 in copper, TiN and AuAl₂, and in an earlier test by 38 in VN."}, "notes": ["The spectrum is that of independent particles, without local fields or spin–orbit coupling. The free electrons' damping isn't calculated, but taken as 0.1 eV. The transitions between bands are smeared by 0.1 eV, and their lifetimes, which would smooth peaks and dips, are left out.", "A reflectance is a flat surface's at normal incidence, and the colour is that of its mirror reflection in daylight. They and ε are means over polarisations. The film is free-standing and has that mean ε, and the sunlight is AM1.5G. The sphere is far smaller than the wavelength, and a value for a range is a mean over photon energy. The dip is the lowest clear local minimum from 390 to 750 nm, and its place is only rough.", "The lowest plasmon is taken as the first energy at which ε₁ rises through zero with an ε₂ under 2, or under 5 if that zero is sharp. The strongest peak of energy loss can lie far higher."], "structure": {"cell": {"a": 9.493, "b": 3.928, "c": 12.04, "beta": 111.51}, "sites": [["Li", "4i", 0.018, 0, 0.3693], ["Li", "4i", 0.1013, 0, 0.9166], ["Li", "4i", 0.2412, 0, 0.2256], ["Cu", "4i", 0.2557, 0, 0.5923], ["P", "4i", 0.3797, 0, 0.452], ["P", "4i", 0.3927, 0, 0.9226], ["P", "4i", 0.4644, 0, 0.769]], "relaxed_in": "r²SCAN", "starting_structure": "a guess, made by putting other elements into another crystal's structure, and relaxing or resizing it with learned potentials"}, "values": {"unscreened_plasma_energy_of_free_electrons_eV": 3.27, "least_unscreened_plasma_energy_over_polarisations_eV": 1.83, "polarisation_of_plasmon_and_onset": "in the direction in which the crystal conducts best", "lowest_plasmon_eV": 1.62, "interband_onset_eV": null, "width_of_clear_window_above_plasmon_eV": 0.0, "reflectance_percent": {"450 nm": 27, "550 nm": 27, "633 nm": 25, "650 nm": 24}, "permittivity_at_633_nm": {"ε1": 7.9, "ε2": 4.4}, "dip_in_reflectance": {"wavelength_nm": 720, "reflectance_percent": 20}, "interband_ε2": {"0.5 eV": 12, "0.75 eV": 4.5, "1 eV": 3.0, "1.25 eV": 3.0, "1.5 eV": 2.9, "2 eV": 4.4, "3 eV": 5.7, "5 eV": 10}, "colour_CIELAB": {"L*": 59, "a*": -3, "b*": -1, "C*": 3}, "sunlight_absorbed_by_an_opaque_piece_percent": 65, "daylight_through_a_10_nm_film_percent": 55, "width_of_hyperbolic_range_eV": 0.57, "absorption_of_a_small_sphere_in_water_um2_per_um3": {"400 to 700 nm": 8.4, "700 to 1350 nm": 13}, "mean_interband_ε2_from_800_to_2500_nm": 4.2}, "ground_state": {"method": "r²SCAN", "program": "dft", "energy_above_hull_meV_per_atom": 10, "magnetic_order": "none"}, "notes_on_the_results": {"notes": ["The free electrons' plasma energy is 3.27 eV (4.3 along b, 3.2 at 9° from a and 1.8 nearly perpendicular to the ab plane). The plasmon is given for light polarised in the direction in which the crystal conducts best. With the transitions between bands, the lowest plasmon lies at 1.62 eV, where that polarisation's ε₁ rises through zero and ε₂, with the free electrons' part, is 1.7.", "Up to 8 eV, the mean ε₂ of the transitions between bands has a local peak of 12 at 4.2 eV. For light polarised in the direction in which the crystal conducts best, the ε₂ of the transitions between bands is already over 1 at 0.3 eV, the lowest energy that is looked at, so no onset is given. It is over 1 at the plasmon, so no clear window, in which it would stay under 1, opens there.", "At 633 nm, by axis, ε is 3.2 + 2.8i along b, 6.8 + 2.3i nearly perpendicular to the bc plane and 14 + 7.9i at 7° from c. Depending on the polarisation, the reflectance runs from 15 to 37%, a contrast of 22 points.", "Between 0.5 and 5 eV, a small sphere of it in water absorbs with its most prominent peak at 1.39 eV, where its cross-section for each volume is 27 μm² per μm³ and ε is −3.2 + 2.1i for the polarisation that absorbs most. By 5 eV that cross-section has risen further, to 38. The sphere's plasmon needs ε₁ near −3.5 and a small ε₂.", "From 0.90 eV to 1.47 eV the crystal is hyperbolic: ε₁ is negative for one polarisation and positive for another, and in both larger in size than ε₂. The loss matters least at 1.19 eV, where ε is −6.8 + 2.6i along b and 9.1 + 3.6i at 7° from c. Its lower end is set by the positive ε₁, and just beyond it ε is 4.3 + 4.5i at 3° from c. Its upper end is set by the negative ε₁, and just beyond it ε is −1.8 + 1.9i along b."]}, "run_times": {"this_property": ["r²SCAN single point with independent-particle optics (14 atoms, 288 k-points, 144-point k-mesh for the optics, 108 bands, k·p interpolation between the k-points): 23 s on 16 vCPUs (Intel Xeon)."]}}